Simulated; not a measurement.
{"formula": "Sr2AgIn2", "space_group": "Amm2", "property": "optical response and colour of a metal", "method": {"name": "r²SCAN", "program": "dft", "known_error": "In our tests on 21 metals, its reflectance near 633 nm missed the measured one by 4 percentage points in the median, but by 19 to 28 in copper, TiN and AuAl₂, and in an earlier test by 38 in VN."}, "notes": ["The spectrum is that of independent particles, without local fields or spin–orbit coupling. The free electrons' damping isn't calculated, but taken as 0.1 eV. The transitions between bands are smeared by 0.1 eV, and their lifetimes, which would smooth peaks and dips, are left out.", "A reflectance is a flat surface's at normal incidence, and the colour is that of its mirror reflection in daylight. They and ε are means over polarisations. The film is free-standing and has that mean ε, and the sunlight is AM1.5G. The sphere is far smaller than the wavelength, and a value for a range is a mean over photon energy. The dip is the lowest clear local minimum from 390 to 750 nm, and its place is only rough.", "r²SCAN puts the filled d bands of Ag too high, so any transitions from them begin too low, in a true metal by some tenths of an eV.", "The lowest plasmon is taken as the first energy at which ε₁ rises through zero with an ε₂ under 2, or under 5 if that zero is sharp. The strongest peak of energy loss can lie far higher. Over 8 eV ε₁ often grazes zero, so the plasmon can be many eV wide, and another zero could have counted. Its energy hasn't been tested against measurement."], "structure": {"cell": {"a": 4.073, "b": 4.87, "c": 15.233}, "sites": [["Sr", "2a", 0, 0, 0], ["Sr", "2a", 0, 0, 0.2432], ["Ag", "2b", 0.5, 0, 0.4224], ["In", "2b", 0.5, 0, 0.6186], ["In", "2b", 0.5, 0, 0.8218]], "relaxed_in": "r²SCAN", "starting_structure": "a calculated one from the Alexandria database"}, "values": {"unscreened_plasma_energy_of_free_electrons_eV": 4.39, "least_unscreened_plasma_energy_over_polarisations_eV": 2.75, "polarisation_of_plasmon_and_onset": "along a", "lowest_plasmon_eV": 10.07, "interband_onset_eV": null, "reflectance_percent": {"450 nm": 46, "550 nm": 44, "633 nm": 53, "650 nm": 56}, "permittivity_at_633_nm": {"ε1": -4.8, "ε2": 8.9}, "dip_in_reflectance": {"wavelength_nm": 520, "reflectance_percent": 43}, "interband_ε2": {"0.5 eV": 53, "0.75 eV": 33, "1 eV": 34, "1.25 eV": 23, "1.5 eV": 11, "2 eV": 8.6, "3 eV": 9.5, "5 eV": 4.0}, "plasmonic_quality_−ε1/ε2_at_633_nm": 0.53, "colour_CIELAB": {"L*": 74, "a*": 7, "b*": 0, "C*": 7}, "sunlight_absorbed_by_an_opaque_piece_percent": 37, "daylight_through_a_10_nm_film_percent": 44, "width_of_hyperbolic_range_eV": 0.0, "absorption_of_a_small_sphere_in_water_um2_per_um3": {"400 to 700 nm": 27, "700 to 1350 nm": 7.6}, "mean_interband_ε2_from_800_to_2500_nm": 31}, "ground_state": {"method": "r²SCAN", "program": "dft", "energy_above_hull_meV_per_atom": 49, "magnetic_order": "none"}, "notes_on_the_results": {"notes": ["The free electrons' plasma energy is 4.39 eV (5.4 along a, 4.6 along b and 2.7 along c). The plasmon is given for light polarised along a, where the crystal conducts best. That polarisation's ε₁ first rises through zero at 2.22 eV, but with an ε₂ of 5.1 that is too damped to count as a plasmon. The lowest zero that is sharp, or has little loss, is the plasmon at 10.07 eV.", "Up to 8 eV, the mean ε₂ of the transitions between bands has a local peak of 10 at 2.8 eV. For light polarised along a, the ε₂ of the transitions between bands is already over 1 at 0.3 eV, the lowest energy that is looked at, so no onset is given. A clear window, in which it stays under 1 just above the plasmon, is looked for only where the plasmon lies under 5 eV.", "At 633 nm, by axis, ε is −2.5 + 4.5i along a, −1.7 + 11i along b and −10 + 11i along c. Depending on the polarisation, it reflects 46% along a, 47% along b and 67% along c, a contrast of 22 points by the unrounded values.", "The absorption of a small sphere of it in water has no strong, clear peak between 0.5 and 5 eV, but rises to 115 μm² per μm³ by 5 eV. The sphere's plasmon needs ε₁ near −3.5 and a small ε₂.", "From 0.3 eV, the lowest energy that is looked at, to 1.04 eV, ε₁ is negative for one polarisation and positive for another, and that is the widest of several such stretches. But to count as hyperbolic it has to be larger in size than ε₂ in both, and no such range is 0.05 eV wide. Within that stretch it comes nearest at 0.44 eV, where ε is −134 + 71i along a, −74 + 58i along b and 39 + 76i along c.", "The remaining notes are on the crystal's structure and ground state.", "Another structure of this formula, one from Alexandria in space group C2/m, lies 13 meV per atom below the crystal."]}, "run_times": {"this_property": ["r²SCAN single point with independent-particle optics (5 atoms, 384 k-points, 192-point k-mesh for the optics, 86 bands, k·p interpolation between the k-points): 64 s on 4 vCPUs (Intel Xeon)."]}}